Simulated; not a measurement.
{"formula": "KAgHfSeS2", "space_group": "P2_1/m", "property": "refractive index and optical absorption", "method": {"name": "r²SCAN by independent particles, moved to HSE06's gap, without excitons, local fields, phonons or spin–orbit coupling", "program": "dft", "known_error": "In our tests on 54 crystals with direct gaps over 1.2 eV, it missed the refractive index measured below the gap by 3% on average, while Abbe numbers were about a quarter too high, and absorption near the edge was often only half the measured."}, "notes": ["The onsets share the error of HSE06's gap. In our tests on nine compounds of Cu with an early transition metal, HSE06 was usually too wide, by 0.3 eV on average, and in two such oxides of Ag it was within 0.25.", "The remaining notes are on the crystal's structure and ground state.", "r²SCAN puts Cu's and Ag's filled d levels too high, so such a compound's gap is typically 0.6 to 1.1 eV too narrow, and can close."], "caution": "Some of these results are doubtful; see the notes after them.", "structure": {"cell": {"a": 8.288, "b": 3.843, "c": 9.591, "beta": 108.88}, "sites": [["K", "2e", 0.2283, 0.25, 0.256], ["Ag", "2e", 0.0708, 0.25, 0.6062], ["Hf", "2e", 0.6799, 0.25, 0.1536], ["Se", "2e", 0.7246, 0.25, 0.4388], ["S", "2e", 0.1254, 0.25, 0.8768], ["S", "2e", 0.5407, 0.25, 0.8685]], "relaxed_in": "r²SCAN", "starting_structure": "a calculated one from the Open Quantum Materials Database"}, "values": {"refractive_index_at_long_wavelengths": 2.51, "electronic_permittivity": 6.32, "refractive_index_at_589_nm": 2.77, "refractive_index_at_589_nm_by_polarisation": {"at 20° from a": 2.54, "along b": 2.83, "at 38° from c": 2.91}, "birefringence_at_long_wavelengths": 0.263, "birefringence_at_589_nm": 0.373, "abbe_number": null, "onset_of_direct_absorption_at_1_per_μm_eV": 2.25, "onset_above_band_gap_eV": 1.05, "onset_of_direct_absorption_at_10_per_μm_eV": 2.92, "direct_absorption_at_589_nm_per_μm": 0.66, "efficiency_of_an_ideal_solar_cell_0.5_μm_thick_by_direct_absorption_percent": 15.0}, "ground_state": {"method": "r²SCAN", "program": "dft", "energy_above_hull_meV_per_atom": 9, "magnetic_order": "none"}, "notes_on_the_results": {"notes": ["Every transition is moved up by 0.49 eV, which makes the least direct gap 1.25 eV, as in HSE06. The band gap in HSE06 is 1.21 eV, and without phonons nothing is absorbed between the two.", "The transition across r²SCAN's least direct gap, at Γ, is forbidden or nearly so: its Kane energy 2|p|²/m is under 0.01 eV. The first transition at that point whose mean Kane energy is 1 eV or more lies 1.94 eV higher.", "Direct absorption that is under 1 per μm, but can still matter in a thick piece, begins at the least direct gap of 1.25 eV.", "Some polarisation reaches 1 per μm at 2.11 eV, and at 2.58 eV all of them do, a spread of 0.47 eV. The first polarisation lies along b and the last at 20° from a, 90° apart.", "Up to 8 eV, the mean ε₂, smoothed by 0.1 eV, has peaks of 8.5 at 3.9 eV, 7.3 at 6.0 eV and 6.9 at 7.0 eV.", "Light of 589 nm lies above the direct gap, so the index there is the real part of a complex one, which we haven't tested and which can change fast with the wavelength. The mean index rises by 0.2429 from 656 to 486 nm, for an Abbe number of 7.3, which doesn't count, since the crystal absorbs at or near those wavelengths.", "Sunlight (AM1.5G) offers 39.7 mA/cm² above the band gap of 1.21 eV, of which a film 500 nm thick on a mirror, with no reflection at its front, absorbs 18.2. With only the radiative loss of a perfect absorber with that gap, a film's efficiency would be 15.0%."]}, "run_times": {"this_property": ["HSE06 single point with band energies (12 atoms, 70 k-points, bands at 3 k-points): 39 s on 16 vCPUs (AMD EPYC).", "HSE06 single point (12 atoms, 70 k-points): 55 s on 16 vCPUs (Intel Xeon).", "r²SCAN single point with independent-particle optics (12 atoms, 120 k-points, 60-point k-mesh for the optics, 146 bands, k·p interpolation between the k-points): 2.3 min on 4 vCPUs (Intel Xeon).", "r²SCAN single point with independent-particle optics (12 atoms, 120 k-points, 1 k-point for the optics, 29 empty bands): 62 s on 4 vCPUs (Intel Xeon).", "Together these used 38 vCPU-minutes."]}}